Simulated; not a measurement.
{"formula": "SmS", "space_group": "Fm-3m", "property": "a structure, formation energy and energy above competing phases from up to four learned potentials", "method": {"name": "a look by learned potentials, starting from the crystal as relaxed in r²SCAN+rVV10", "program": "UPET 0.3.1; MACE 0.3.16; ASE 3.30", "run_in": "the learned potential PET-OMat", "as_run": ["Learned potentials relaxed the crystal again, with its symmetry kept, so the structure and all values here come from their relaxations and not from DFT's. They give no moments and no gap. This is PET-OMat's structure."], "in_general": "Up to four learned potentials, and not DFT, relax the crystal, its elements and its likeliest competing phases: PET-MAD 1.6 and PET-OMATPES, which learned r²SCAN, and PET-OMat and MACE-MPA-0, which learned PBE. The first that suits it gives the values. None has dispersion or tells magnetic orders apart. For nine in ten dense, nonmagnetic crystals, volume was within 1% of r²SCAN's, and energy above competing phases within 25 meV per atom. ASE relaxes each structure, and our own scripts compare their energies. A gas is taken as a solid, with a fixed correction to r²SCAN's gas in the potentials that learned that functional.", "caveats": ["PET-OMat learned PBE, so this tool's usual accuracy against r²SCAN doesn't hold here. In our tests its volumes were typically 2% larger than r²SCAN's, and its formation energies up to 0.3 eV per atom higher, though most of that cancelled in the energy above competing phases.", "Our PAW files hold the 4f electrons of Sm in the core, as those of a trivalent ion, so its 4f moments and levels are left out unless a method treats that shell by name. The crystal may really hold Sm²⁺, and values for the trivalent ion would then be far off through no fault of the functionals."]}, "notes": ["potential | learned from | space group | volume (Å³ per atom) | formation energy (eV per atom) | height above the lowest mixture (meV per atom)", "PET-MAD is left out, since it didn't learn Sm soundly. PET-OMATPES is left out, since it learned Sm with 4f in the valence, where our DFT holds it in the core.", "PET-OMat learned PBE, so this tool's usual accuracy against r²SCAN doesn't hold here. In our tests its volumes were typically 2% larger than r²SCAN's, and its formation energies up to 0.3 eV per atom higher, though most of that cancelled in the energy above competing phases.", "Fixed settings of the potentials' relaxations of a crystal and its competing phases, unless a run says otherwise: BFGS moves the atoms and the cell together, in steps of up to 0.15 Å, until the forces are under 0.003 eV/Å or ten energies in a row lie within 0.04 meV per atom. It stops after 300 steps, or fewer in a cell of over 20 atoms, and has then settled only if its energy moved by under 2 meV per atom in the last fifth of those steps."], "structure": {"cell": {"a": 5.636}, "sites": [["Sm", "4a", 0, 0, 0], ["S", "4b", 0.5, 0.5, 0.5]], "relaxed_in": "r²SCAN+rVV10", "starting_structure": "a measured one from the Crystallography Open Database"}, "values": {"volume_in_a_learned_potential_at_its_own_relaxed_structure_in_Å³_per_atom": 22.71, "formation_energy_in_a_learned_potential_at_its_own_relaxed_structures_in_eV_per_atom": -2.017, "energy_above_competing_phases_in_a_learned_potential_at_its_own_relaxed_structures_in_meV_per_atom": -79}, "notes_on_the_results": {"notes": ["Learned potentials relaxed the crystal again, with its symmetry kept, so the structure and all values here come from their relaxations and not from DFT's. They give no moments and no gap. This is PET-OMat's structure.", "Relaxed SmS: space group Fm-3m, 2 atoms in the primitive cell, 22.71 Å³ per atom, 6.67 g/cm³", "{\"group\": \"Fm-3m\", \"cell\": {\"a\": 5.664}, \"sites\": [[\"Sm\", \"4a\", 0, 0, 0], [\"S\", \"4b\", 0.5, 0.5, 0.5]]}", "Neighbours: Sm has 6 S at 2.83 Å [SmS₆ octahedron]. S has 6 Sm at 2.83 Å.", "PET-OMat | PBE | Fm-3m | 22.71 | −2.017 | −79", "MACE-MPA-0 | PBE | Fm-3m | 22.78 | −2.028 | −78", "Each potential's energies are on its own scale. It relaxed the elements too, and the listed phases that were likeliest to compete: 2 compounds of other formulas. In PET-OMat the energy above these competing phases is −79 meV per atom, which is the height above the mixture.", "The lowest mixture isn't listed, since one of its compounds is held out so that predictions can be checked on it.", "Relaxing the crystal took 2 steps in PET-OMat and 2 steps in MACE-MPA-0."]}, "run_times": {"this_calculation": ["The learned potentials MACE-MPA-0 and PET-OMat, relaxation in each, 6 runs: from 11 s (2 atoms) to 21 s (11 atoms) on 4 vCPUs (AMD EPYC), summing to 99 s.", "The learned potentials MACE-MPA-0, PET-MAD, PET-OMat and PET-OMATPES, relaxation in each (32 atoms): 1.9 min on 4 vCPUs (AMD EPYC).", "Together these used 14 vCPU-minutes."]}}